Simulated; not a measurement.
{"formula": "V2CAs", "space_group": "P6_3/mmc", "property": "relaxed structure and ground state", "method": {"name": "optB88-vdW", "program": "VASP 6.6.1", "in_general": "The crystal is relaxed with density functional theory in VASP, a plane-wave PAW code, using optB88-vdW, a nonlocal van der Waals functional, with spin. DFT starts from a learned potential's guess (PET-MAD or PET-OMat) where that lies near the starting structure, and from the starting structure too where the guess goes far. A few collinear magnetic orders are tried wherever a moment survives, and the relaxation keeps the starting symmetry unless such an order lowers it. All this is at 0 K, for perfectly ordered crystals, without zero-point energy, spin–orbit coupling or a Hubbard U. VASP gives the energies, forces and stresses, and our own optimiser moves the atoms and the cell, with the stress corrected for the finite cutoff."}, "structure": {"cell": {"a": 3.118, "c": 11.347}, "sites": [["V", "4f", "1/3", "2/3", 0.5912], ["C", "2a", 0, 0, 0], ["As", "2c", "1/3", "2/3", 0.25]], "relaxed_in": "optB88-vdW", "starting_structure": "a calculated one from the Materials Project", "before_relaxation": {"space_group": "P6_3/mmc", "cell": {"a": 3.114, "c": 11.252}, "sites": [["V", "4f", "1/3", "2/3", 0.5919], ["C", "2a", 0, 0, 0], ["As", "2c", "1/3", "2/3", 0.25]]}}, "values": {"volume_Å3_per_atom": 11.94, "density_g_per_cm3": 6.56, "formation_energy_eV_per_atom": -0.572, "band_gap_eV": 0.0, "magnetic_order": "none"}, "notes_on_the_results": {"notes": ["Relaxed V₂CAs: space group P6_3/mmc, 8 atoms in the primitive cell, 11.94 Å³ per atom, 6.56 g/cm³", "Neighbours: V has 3 C at 2.08 Å, 3 As at 2.55 Å and 9 V (3 at 2.74 and 6 at 3.12 Å) [VC₃As₃ octahedron, angles 75 to 97°]. C has 6 V at 2.08 Å. As has 6 V at 2.55 Å.", "Formation energy: −0.572 eV per atom, from bcc V (space group Im-3m), graphite (space group P6_3/mmc) and grey As (space group R-3m).", "Magnetism: no moments. No lower state came from starting with parallel or opposed spins.", "Band gap (optB88-vdW): none, so it is a metal. The density of states at the Fermi level, averaged over about 0.1 eV, is 0.70 per eV per atom."]}, "run_times": {"this_calculation": ["VASP, optB88-vdW single point, 9 runs (8 atoms): from 33 s (300 k-points, light settings) to 1.8 min (300 k-points, spin-polarised, light settings) on 16 vCPUs, summing to 9.1 min.", "VASP, optB88-vdW single point, 2 runs (16 atoms, 150 k-points, spin-polarised, light settings): 3.5 to 4.1 min each on 32 vCPUs (Intel Xeon).", "The learned potential PET-OMat, finite-difference Hessian to precondition DFT's relaxation (8 atoms): 11 s on 4 vCPUs (Intel Xeon).", "VASP, optB88-vdW relaxation (8 atoms, 300 k-points, 4 steps): 2.9 min on 16 vCPUs (AMD EPYC).", "VASP, optB88-vdW single point with band energies (8 atoms, 676 k-points, bands at 123 k-points): 1.7 min on 16 vCPUs (AMD EPYC).", "Together these used 7.8 vCPU-hours."]}}